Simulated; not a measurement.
{"formula": "Y2NbRh5Zn2", "space_group": "P4/mbm", "property": "optical response and colour of a metal", "method": {"name": "r²SCAN", "program": "dft", "known_error": "In our tests on 21 metals, its reflectance near 633 nm missed the measured one by 4 percentage points in the median, but by 19 to 28 in copper, TiN and AuAl₂, and in an earlier test by 38 in VN."}, "notes": ["The spectrum is that of independent particles, without local fields or spin–orbit coupling. The free electrons' damping isn't calculated, but taken as 0.1 eV. The transitions between bands are smeared by 0.1 eV, and their lifetimes, which would smooth peaks and dips, are left out.", "A reflectance is a flat surface's at normal incidence, and the colour is that of its mirror reflection in daylight. They and ε are means over polarisations. The film is free-standing and has that mean ε, and the sunlight is AM1.5G. The sphere is far smaller than the wavelength, and a value for a range is a mean over photon energy. The dip is the lowest clear local minimum from 390 to 750 nm, and its place is only rough.", "The lowest plasmon is taken as the first energy at which ε₁ rises through zero with an ε₂ under 2, or under 5 if that zero is sharp. The strongest peak of energy loss can lie far higher. Over 8 eV ε₁ often grazes zero, so the plasmon can be many eV wide, and another zero could have counted. Its energy hasn't been tested against measurement."], "values": {"unscreened_plasma_energy_of_free_electrons_eV": 3.22, "least_unscreened_plasma_energy_over_polarisations_eV": 2.52, "polarisation_of_plasmon_and_onset": "along c", "lowest_plasmon_eV": 12.12, "interband_onset_eV": null, "reflectance_percent": {"450 nm": 45, "550 nm": 54, "633 nm": 58, "650 nm": 58}, "permittivity_at_633_nm": {"ε1": -1.7, "ε2": 20}, "dip_in_reflectance": {"wavelength_nm": 440, "reflectance_percent": 45}, "interband_ε2": {"0.5 eV": 73, "0.75 eV": 46, "1 eV": 47, "1.25 eV": 38, "1.5 eV": 29, "2 eV": 20, "3 eV": 15, "5 eV": 9.7}, "plasmonic_quality_−ε1/ε2_at_633_nm": 0.09, "colour_CIELAB": {"L*": 78, "a*": 1, "b*": 8, "C*": 8}, "sunlight_absorbed_by_an_opaque_piece_percent": 41, "daylight_through_a_10_nm_film_percent": 25, "width_of_hyperbolic_range_eV": 0.0, "absorption_of_a_small_sphere_in_water_um2_per_um3": {"400 to 700 nm": 15, "700 to 1350 nm": 4.0}, "mean_interband_ε2_from_800_to_2500_nm": 44}, "structure": {"cell": {"a": 9.794, "c": 3.479}, "sites": [["Y", "4g", 0.1712, 0.6712, 0], ["Nb", "2a", 0, 0, 0], ["Rh", "2c", 0, 0.5, 0.5], ["Rh", "8j", 0.066, 0.1985, 0.5], ["Zn", "4g", 0.374, 0.874, 0]], "relaxed_in": "r²SCAN", "starting_structure": "a calculated one from the Alexandria database"}, "ground_state": {"method": "r²SCAN", "program": "dft", "energy_above_hull_meV_per_atom": 37, "magnetic_order": "none"}, "notes_on_the_results": {"notes": ["The free electrons' plasma energy is 3.22 eV (2.5 across c and 4.3 along c). The plasmon is given for light polarised along c, where the crystal conducts best. That polarisation's ε₁ first rises through zero at 2.72 eV, but with an ε₂ of 11 that is too damped to count as a plasmon. The lowest zero that is sharp, or has little loss, is the plasmon at 12.12 eV.", "For light polarised along c, the ε₂ of the transitions between bands is already over 1 at 0.3 eV, the lowest energy that is looked at, so no onset is given. A clear window, in which it stays under 1 just above the plasmon, is looked for only where the plasmon lies under 5 eV.", "At 633 nm, by axis, ε is 2.6 + 23i across c and −10 + 15i along c. Depending on the polarisation, it reflects 54% across c and 66% along c, a contrast of 12 points.", "The absorption of a small sphere of it in water has no strong, clear peak between 0.5 and 5 eV, but rises to 54 μm² per μm³ by 5 eV. The sphere's plasmon needs ε₁ near −3.5 and a small ε₂.", "From 0.31 eV to 2.71 eV, ε₁ is negative for one polarisation and positive for another, and that is the widest of several such stretches. But to count as hyperbolic it has to be larger in size than ε₂ in both, and no such range is 0.05 eV wide. Within that stretch it comes nearest at 1.20 eV, where ε is 10 + 33i across c and −30 + 58i along c."]}, "run_times": {"this_property": ["r²SCAN single point with independent-particle optics (20 atoms, 224 k-points, 112-point k-mesh for the optics, 327 bands, k·p interpolation between the k-points): 6.7 min on 4 vCPUs (Intel Xeon)."]}}